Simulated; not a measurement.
{"formula": "Lu2MoO6", "space_group": "C2/c", "property": "orbital make-up of the electronic states", "method": {"name": "r²SCAN, with Löwdin's projections of the states", "program": "our DFT code", "known_error": "In our tests on 61 crystals, our DFT code and VASP agreed within 0.05 eV on a centre and 1 point on a share nine times in ten, but another choice of orbitals often changes a share by 10 to 60% of itself, and typically moves a centre by 0.1 eV, or by 0.3 for an early metal's d and 0.7 for a metal's p."}, "notes": ["Our DFT code projects the states on free atoms' orbitals, made orthogonal by Löwdin's method, and our own script averages over energy, so counts and shares are approximate.", "A shell's centre is the mean energy of the middle 80% of its filled states, over all its element's atoms, and its marks are the means around their 10% and 90% points. Its count includes its share of the bonds, so a formally empty shell has one too.", "What a shell has below the lowest energy that is counted, as in the 2s bands of N, O and F, is left out, so its count can be short.", "Energies are from the valence-band top, and states are counted down to −12 eV. A shell may have gaps between its marks, so its centre is a mean and needn't be a level. Weight in a distant band can pull a mark far out, and the centre too.", "The shares of the highest filled and the lowest empty state are means over any states that are degenerate with them. Those within 0.3 eV can differ, since a flatter band nearby can outweigh that state.", "The rest of the states lies in shells that aren't named, such as most elements' outer s, or in no orbital, as between the atoms. Most metals' empty p shells aren't projected on, so their neighbours' counts and shares take in part of that weight.", "The d shell of Lu is wide enough to take in part of the neighbours' states, so its weight in the filled states can be too high.", "r²SCAN puts Lu's filled 4f levels too high, so their centre is too shallow, and their share of the highest filled states can be too high.", "These states are calculated without spin–orbit coupling, which would split Lu 4f.", "The remaining notes are on the crystal's structure and ground state.", "The gap in r²SCAN is typically 20 to 30% too narrow, by our tests."], "caution": "The crystal's structure or ground state is in some doubt; see the notes after the results.", "values": {"filled_shells": {"Lu 5d": {"electrons_per_atom": 1.1, "centre_eV": -3.34, "lower_mark_eV": -5.7, "upper_mark_eV": -1.3}, "Lu 4f": {"electrons_per_atom": 14.0, "centre_eV": -2.23, "lower_mark_eV": -2.9, "upper_mark_eV": -1.4}, "Mo 4d": {"electrons_per_atom": 3.3, "centre_eV": -5.36, "lower_mark_eV": -6.2, "upper_mark_eV": -3.4}, "O 2p": {"electrons_per_atom": 4.8, "centre_eV": -3.09, "lower_mark_eV": -5.6, "upper_mark_eV": -1.1}}, "shares_within_0.3_eV_of_the_valence_band_top_percent": {"O 2p": 77, "Lu 4f": 17, "Lu 5d": 4, "the rest": 2}, "shares_within_0.3_eV_of_the_conduction_band_bottom_percent": {"Mo 4d": 60, "O 2p": 29, "Lu 5d": 5, "the rest": 6}, "shares_of_the_highest_filled_state_percent": {"O 2p": 82, "Lu 4f": 13, "Lu 5d": 3, "the rest": 2}, "shares_of_the_lowest_empty_state_percent": {"Mo 4d": 62, "O 2p": 26, "Lu 5d": 3, "the rest": 8}}, "structure": {"cell": {"a": 16.21, "b": 10.865, "c": 5.258, "beta": 108.73}, "sites": [["Lu", "4e", 0, 0.1055, 0.25], ["Lu", "4e", 0, 0.638, 0.25], ["Lu", "8f", 0.1663, 0.1164, 0.8761], ["Mo", "8f", 0.1553, 0.3616, 0.4375], ["O", "8f", 0.0706, 0.2338, 0.58], ["O", "8f", 0.0795, 0.4705, 0.487], ["O", "8f", 0.0913, 0.0207, 0.0793], ["O", "8f", 0.1065, 0.2809, 0.1261], ["O", "8f", 0.2281, 0.2961, 0.7456], ["O", "8f", 0.2384, 0.4493, 0.3623]], "relaxed_in": "r²SCAN", "starting_structure": "a calculated one from the Materials Project"}, "ground_state": {"method": "r²SCAN", "program": "our DFT code", "energy_above_hull_meV_per_atom": 0, "magnetic_order": "none"}, "notes_on_the_results": {"notes": ["The remaining notes are on the crystal's structure and ground state.", "Learned potentials relaxed some other structures of this formula and put them higher, and DFT didn't calculate them, so one may still be lower."]}, "run_times": {"this_property": ["Our DFT code, r²SCAN single point with density of states (36 atoms, 45 k-points, 539-point k-mesh for the density of states): 1.8 min on 16 vCPUs (AMD EPYC)."]}}